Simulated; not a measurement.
{"formula": "CaCu2F8", "space_group": "I422", "property": "electric field gradients and quadrupole couplings", "method": {"name": "r²SCAN", "program": "dft", "known_error": "In our tests on 74 crystals, 83 quadrupole couplings of various elements lay typically 10% from the measured ones, and within 25% four times in five, though small ones can be far off."}, "notes": ["The gradients are for atoms at rest. Vzz is the tensor's principal value of largest size. A coupling is the size of eQVzz/h, for the isotope's tabulated quadrupole moment Q (Stone, IAEA, INDC(NDS)-0833, 2021).", "The remaining notes are on the crystal's structure and ground state.", "In our tests on oxides and fluorides of Cu or Ag that is beyond divalent, the gap in r²SCAN was typically 45 to 65% narrower than HSE06's, which may itself be too wide."], "values": {"sites": {"Ca": {"Vzz_1e21_V_per_m2": 0.35, "asymmetry": 0.0, "isotope": "43Ca", "quadrupole_coupling_size_MHz": 0.341, "highest_NQR_line_MHz": 0.073}, "Cu": {"Vzz_1e21_V_per_m2": -24.2, "asymmetry": 0.03, "Vzz_axis": "at right angles to c", "isotope": "63Cu", "quadrupole_coupling_size_MHz": 129, "highest_NQR_line_MHz": 64.3}, "F": {"Vzz_1e21_V_per_m2": 20.6, "asymmetry": 0.12}}}, "structure": {"cell": {"a": 5.329, "c": 10.214}, "sites": [["Ca", "2a", 0, 0, 0], ["Cu", "4d", 0, 0.5, 0.25], ["F", "16k", 0.1606, 0.327, 0.8698]], "relaxed_in": "r²SCAN", "starting_structure": "a calculated one from the Materials Project"}, "ground_state": {"method": "r²SCAN", "program": "dft", "energy_above_hull_meV_per_atom": 75, "magnetic_order": "none"}, "notes_on_the_results": {"notes": ["Among the atoms of Cu, Vzz lies along 2 different directions.", "By Löwdin's projections, Cu's d orbitals hold 8.95 electrons, and dxy + dx²−y² − (dxz + dyz)/2 − dz² is −0.92, with z along the axis of Vzz. These counts move charge from anions to cations, so they compare only between sites with like neighbours, and to about 0.03 electron. A positive imbalance makes Vzz more positive, but uneven p orbitals, which aren't counted, often outweigh it."]}, "run_times": {"this_property": ["r²SCAN single point with electric field gradients (11 atoms, 245 k-points): 11 s on 4 vCPUs (AMD EPYC).", "r²SCAN single point (11 atoms, 245 k-points): 13 s on 4 vCPUs (AMD EPYC).", "Together these used 96 vCPU-seconds."]}}